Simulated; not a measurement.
{"material": "an amorphous solid of 55.0% SiO₂, 25.0% Na₂O, 11.0% CaO, 8.0% MgO, 1.0% Al₂O₃ by moles", "nominal_atomic_percent": {"Al": 0.71, "Ca": 3.89, "Mg": 2.83, "Na": 17.67, "O": 55.48, "Si": 19.43}, "how_its_cells_were_made": "The learned potential PET-MAD-S 1.6 cooled 6 melts of about 100 atoms (starting temperature 3600 to 4000 K) at 79 to 87 K/ps, with its pressure corrected to DFT's, to 45% of their starting temperature, and then to 300 K in a few ps. VASP, in r²SCAN+rVV10 without spin, then relaxed each glass's atoms and volume at 0 K. Springs kept the hot anions from pairing. So fast a quench leaves more disorder than a real glass has, and the composition may really crystallise or unmix.", "cell": "Number 5 of 6. One cell's values scatter about the glass's.", "atoms_in_the_cell": {"Ca": 4, "Mg": 3, "Na": 18, "O": 56, "Si": 20}, "structure": {"method": "A learned potential's quench, last relaxed in r²SCAN+rVV10 by our DFT code.", "cubic_cell_side_angstrom": 10.935, "positions_angstrom": {"Ca": [[8.47, 1.72, 7.27], [10.73, 0.29, 9.97], [6.25, 3.87, 9.58], [10.31, 4.66, 4.67]], "Mg": [[9.65, 5.2, 7.94], [1.96, 2.29, 2.12], [5.06, 9.83, 0.88]], "Na": [[1.03, 6.93, 6.24], [8.38, 9.11, 1.21], [5.45, 8.55, 5.18], [2.43, 9.98, 7.21], [5.95, 4.15, 1.85], [4.62, 7.18, 10.32], [7.05, 4.5, 6.28], [7.48, 2.83, 3.71], [3.13, 7.96, 2.26], [7.69, 10.44, 4.18], [2.51, 10.5, 4.4], [2.8, 1.61, 10.25], [10.8, 7.97, 3.3], [10.79, 4.2, 1.28], [9.1, 2.7, 9.91], [9.9, 7.14, 10.42], [2.72, 2.88, 5.05], [5.96, 0.14, 9.05]], "O": [[0.8, 1.84, 5.79], [1.75, 0.61, 1.17], [5.3, 7.97, 1.22], [6.59, 0.57, 6.81], [7.25, 2.63, 0.19], [7.29, 7.35, 6.42], [5.73, 1.83, 2.06], [3.89, 9.5, 10.32], [2.85, 6.14, 7.78], [5.75, 0.96, 4.4], [1.21, 3.79, 3.23], [3.38, 1.76, 3.35], [0.78, 9.29, 5.94], [3.34, 4.88, 4.31], [4.66, 2.14, 9.04], [1.34, 9.13, 0.3], [0.2, 4.16, 6.82], [2.36, 2.85, 7.7], [9.22, 2.64, 5.18], [9.26, 8.65, 5.07], [5.54, 6.71, 8.31], [9.5, 9.43, 7.52], [8.45, 6.33, 4.16], [8.25, 1.04, 2.19], [2.28, 3.49, 0.55], [9.4, 9.22, 10.13], [1.5, 9.37, 2.89], [4.66, 4.8, 0.17], [4.39, 2.04, 6.35], [8.18, 6.43, 8.83], [0.32, 6.08, 8.89], [6.96, 8.58, 3.23], [7.01, 6.16, 2.0], [4.73, 6.29, 5.93], [6.61, 10.87, 0.4], [1.07, 6.25, 4.06], [10.77, 1.96, 8.32], [8.11, 3.75, 8.13], [2.52, 6.01, 10.39], [4.7, 4.29, 7.65], [2.05, 8.16, 8.95], [9.71, 0.15, 5.51], [1.83, 10.76, 9.18], [9.72, 6.32, 6.31], [5.96, 4.45, 4.33], [8.96, 4.38, 2.63], [7.14, 8.88, 8.61], [9.56, 6.87, 1.73], [4.95, 6.85, 3.51], [4.25, 10.34, 5.96], [8.42, 0.37, 9.03], [10.29, 2.02, 0.72], [2.69, 5.67, 1.93], [10.68, 1.4, 3.34], [10.35, 10.45, 1.6], [4.45, 10.41, 2.6]], "Si": [[8.58, 9.71, 8.87], [9.88, 1.07, 1.92], [3.99, 2.75, 7.75], [3.09, 4.87, 0.5], [2.03, 5.19, 3.36], [1.1, 10.14, 1.58], [6.97, 1.33, 1.07], [2.34, 9.45, 9.95], [4.4, 5.88, 7.44], [10.35, 1.55, 4.93], [1.81, 6.55, 9.04], [10.18, 9.6, 6.08], [8.66, 7.19, 5.51], [4.74, 0.97, 3.08], [5.25, 0.66, 5.96], [4.82, 5.52, 4.46], [8.55, 5.93, 2.53], [7.12, 7.32, 8.09], [6.12, 7.46, 2.48], [0.75, 2.74, 7.27]]}}, "density": {"method": "The volume that VASP's r²SCAN+rVV10 gave after the learned potential's quench.", "known_error": "It was 4% from the measured density (root mean square) in 45 oxide glasses and dense films.", "g_per_cm3": 2.67}, "thermal_conductivity": {"method": "Calculated by the harmonic theory of Allen and Feldman, in r²SCAN+rVV10 without spin, by our plane-wave PAW DFT code. That relaxed the cell's atoms again at its volume, to 0.003 eV/Å, and found its force constants by perturbation theory, at 500 eV and Γ. They were interpolated to 4×4×4 wavevectors, with the long-ranged forces of the Born charges. A mode's diffusivity sums its couplings to the others by the heat flux, and we gave that sum's delta function a Gaussian's standard deviation of 1.1 meV, which is four spacings of the lower half of the modes. The modes have Bose–Einstein statistics, and the structure is frozen at every temperature. Anharmonicity, the long free paths of sound waves, any electrons' heat and a film's interfaces are left out.", "known_error": "It usually reads low, and it failed its check on films. For about 55 bulk oxide glasses at room temperature, it gave a median 0.8 of the measured value, and 0.65 to 1.1 for eight in ten. About a quarter of those were measured as diffusivities, which we multiplied by our own heat capacities. For 19 oxide and nitride films the median was 0.8 too, but that range was 0.5 to 1.6, and it predicted the changes between one laboratory's films no better than assuming none. In–Zn and In–Ga–Zn oxides read 0.45 to 0.75, and no oxide of Hf or Zr could be checked. Other temperatures are nearly unchecked, and the cold values can be much lower still, as Si₃N₄'s was at 100 K.", "at_300_k_w_per_m_k": 0.887, "along_x_y_and_z_at_300_k_w_per_m_k": [0.879, 0.846, 0.936], "by_temperature_w_per_m_k": {"100 K": 0.495, "150 K": 0.662, "200 K": 0.767, "250 K": 0.837, "300 K": 0.887, "400 K": 0.953, "500 K": 0.992, "600 K": 1.02}}, "dielectric_response": {"method": "Perturbation theory in r²SCAN+rVV10 by our DFT code, on a shifted 2×2×2 mesh, with the ions' part from the harmonic modes at Γ. One soft mode can dominate that part in a cell.", "known_error": "These weren't themselves checked against measurements. In 356 oxide cells both constants were a median 2% above those of a method in VASP, whose static constant erred by about 25% against measured oxides. That one was 1.6 to 1.8 times too high for five of nine films with much La or Zr, and only 0.4 to 0.6 of the four highest measured constants, those of Nb₂O₅, SrTa₂O₆, LaLuO₃ and a bismuth borate.", "electronic_dielectric_constant": 2.45, "static_dielectric_constant": 7.48, "mean_born_charges_e": {"Ca": 2.24, "Mg": 1.95, "Na": 1.07, "O": -1.67, "Si": 2.98}}, "run_times": ["r²SCAN+rVV10 relaxation, perturbation theory with a field and Allen–Feldman sums in our DFT code (101 atoms): 513 s on 16 vCPUs (AMD EPYC)."]}